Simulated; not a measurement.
{"material": "amorphous Ge₁₈Se₄₈Te₃₄", "nominal_atomic_percent": {"Ge": 18.0, "Se": 48.0, "Te": 34.0}, "how_its_cells_were_made": "A learned potential (a NEP) cooled 6 melts of about 100 atoms (starting temperature 1200 K) at 0.7 K/ps, under 0.3 GPa, and another, PET-MAD, annealed them. VASP, in r²SCAN+rVV10 without spin, then relaxed each glass's atoms and volume at 0 K. The melts were cooled under a load, which was chosen to bring six trial glasses near their measured densities. So fast a quench leaves more disorder than a real glass has, and the composition may really crystallise or unmix.", "cell": "Number 3 of 6. One cell's values scatter about the glass's.", "atoms_in_the_cell": {"Ge": 18, "Se": 48, "Te": 34}, "structure": {"method": "A learned potential's quench, last relaxed in r²SCAN+rVV10 by our DFT code.", "cubic_cell_side_angstrom": 14.888, "positions_angstrom": {"Ge": [[1.66, 4.53, 1.96], [7.62, 8.13, 3.55], [4.79, 13.29, 2.53], [9.24, 1.41, 10.21], [3.96, 6.07, 14.54], [9.54, 10.91, 11.54], [6.24, 12.31, 11.95], [3.56, 1.75, 2.46], [8.54, 11.25, 2.48], [6.69, 9.2, 10.19], [13.09, 7.1, 13.27], [6.63, 5.76, 1.18], [11.57, 4.37, 11.11], [13.94, 6.99, 1.86], [3.78, 9.28, 12.44], [7.76, 4.78, 4.42], [10.71, 11.48, 0.25], [6.27, 1.11, 11.08]], "Se": [[9.43, 8.73, 5.0], [6.26, 6.64, 4.81], [8.48, 12.33, 0.35], [2.46, 11.35, 6.88], [2.48, 10.21, 1.79], [10.32, 7.06, 9.71], [14.51, 3.46, 2.41], [4.19, 11.21, 5.27], [6.13, 5.46, 13.74], [4.46, 2.66, 10.87], [7.32, 0.58, 9.03], [10.46, 10.81, 9.39], [8.49, 7.19, 1.52], [11.06, 6.53, 14.35], [8.76, 12.65, 4.41], [11.08, 14.74, 9.86], [1.97, 10.39, 11.33], [5.93, 11.42, 9.78], [13.03, 4.9, 1.11], [14.51, 5.32, 12.8], [12.4, 13.04, 0.9], [8.52, 12.99, 12.08], [8.21, 1.66, 12.38], [13.84, 3.02, 5.95], [12.48, 2.06, 11.71], [8.23, 8.98, 11.97], [10.54, 9.98, 2.09], [2.54, 13.56, 1.29], [1.37, 6.82, 2.4], [10.08, 5.47, 4.09], [2.51, 4.14, 14.66], [4.54, 0.31, 4.03], [11.45, 10.83, 12.96], [1.49, 0.76, 1.76], [9.84, 3.54, 9.45], [4.81, 2.02, 0.42], [4.87, 7.83, 10.89], [4.92, 14.28, 12.07], [14.29, 10.35, 8.55], [14.34, 4.59, 8.99], [2.48, 7.65, 13.57], [3.22, 3.81, 3.57], [7.7, 3.22, 6.14], [4.59, 6.83, 1.78], [7.06, 3.76, 2.38], [7.16, 8.3, 8.07], [13.76, 8.61, 0.14], [6.48, 10.09, 2.82]], "Te": [[13.13, 11.11, 6.34], [1.18, 13.93, 13.06], [12.64, 1.58, 7.72], [11.63, 7.3, 7.49], [10.68, 0.64, 5.91], [0.95, 11.87, 2.99], [11.08, 4.85, 6.35], [10.17, 13.11, 8.01], [12.84, 7.93, 4.02], [13.18, 8.5, 11.11], [5.03, 4.29, 9.0], [5.07, 2.73, 6.73], [3.4, 9.16, 4.02], [0.81, 11.24, 13.45], [1.03, 1.5, 5.49], [3.42, 9.56, 8.47], [9.84, 4.53, 13.24], [0.12, 9.6, 4.79], [14.65, 13.81, 5.97], [0.84, 13.95, 10.3], [10.39, 1.77, 1.64], [6.38, 0.01, 0.66], [14.6, 2.3, 10.24], [2.39, 1.61, 7.82], [13.5, 12.4, 9.99], [0.03, 7.32, 7.5], [11.58, 0.23, 14.6], [8.26, 0.49, 2.73], [8.33, 10.71, 6.12], [12.58, 14.22, 4.26], [8.11, 6.05, 9.0], [5.29, 10.82, 13.89], [2.82, 7.25, 7.15], [0.27, 6.56, 10.43]]}}, "density": {"method": "The volume that VASP's r²SCAN+rVV10 gave after the learned potential's quench.", "known_error": "It was about 4% under the measured density in 32 chalcogenide glasses and films.", "g_per_cm3": 4.75}, "thermal_conductivity": {"method": "Calculated by the harmonic theory of Allen and Feldman, in r²SCAN+rVV10 without spin, by our plane-wave PAW DFT code. That relaxed the cell's atoms again at its volume, to 0.003 eV/Å, and found its force constants by perturbation theory, at 300 eV and Γ. They were interpolated to 4×4×4 wavevectors, with the long-ranged forces of the Born charges. A mode's diffusivity sums its couplings to the others by the heat flux, and we gave that sum's delta function a Gaussian's standard deviation of 0.33 meV, which is four spacings of the lower half of the modes. The modes have Bose–Einstein statistics, and the structure is frozen at every temperature. Anharmonicity, the long free paths of sound waves, any electrons' heat and a film's interfaces are left out.", "known_error": "It usually reads low, and it failed its check on changes. For about 35 chalcogenide glasses and films at room temperature, it gave a median of about 0.75 of the measured value, and 0.6 to 1.15 for eight in ten. Most bulk selenides read about 0.7, as did Ge₂Sb₂Te₅, the best-measured film, while one laboratory's films and two Te-rich glasses mostly read high. It followed the changes among bulk Ge–Ga–Se glasses, but among like tellurides it did worse than assuming none. Other temperatures are unchecked, and many such glasses soften or crystallise below 600 K.", "at_300_k_w_per_m_k": 0.114, "along_x_y_and_z_at_300_k_w_per_m_k": [0.105, 0.127, 0.109], "by_temperature_w_per_m_k": {"100 K": 0.106, "150 K": 0.11, "200 K": 0.112, "250 K": 0.113, "300 K": 0.114, "400 K": 0.114, "500 K": 0.114, "600 K": 0.115}}, "dielectric_response": {"method": "Perturbation theory in r²SCAN+rVV10 by our DFT code, on one shifted k-point, with the ions' part from the harmonic modes at Γ. One soft mode can dominate that part in a cell.", "known_error": "These weren't checked against measurements, and defect levels in a quenched cell's gap can inflate them. In 99 chalcogenide cells the electronic constant was a median 6% above that of a method in VASP, and the static one 9%. In this cell, the program warned that the k-points may be too few for this response.", "electronic_dielectric_constant": 10.1, "static_dielectric_constant": 17.1, "mean_born_charges_e": {"Ge": 2.47, "Se": -1.15, "Te": 0.31}}, "run_times": ["r²SCAN+rVV10 relaxation, perturbation theory with a field and Allen–Feldman sums in our DFT code (100 atoms): 2,876 s on 16 vCPUs (AMD EPYC)."]}